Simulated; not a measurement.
{"formula": "Ca6GaN5", "space_group": "P6_3/mcm", "property": "point defect", "of": {"defect": "N vacancy", "site": ["N", "4d", "1/3", "2/3", 0]}, "method": {"name": "DD-RSH-CAM supercell at one k-point, with the atoms held where r²SCAN left them after a search in PBEsol, and corrected for its size", "program": "VASP 6.6.1, with our DFT code for the band gap and the permittivities, and pydefect 0.10.1 for the correction", "known_error": "Seven anion vacancies' levels were 0.2 eV from measured ones on average."}, "caution": "Some of these results are doubtful; see the notes after them.", "values": {"host_band_gap_eV": 2.1, "stable_charges": [3, 2, 1, 0], "further_charges_may_be_stable": true, "transition_levels": [{"charges": "+3/+2", "above_valence_band_eV": 0.42, "below_conduction_band_eV": 1.68}, {"charges": "+2/+1", "above_valence_band_eV": 1.47, "below_conduction_band_eV": 0.63}, {"charges": "+1/0", "above_valence_band_eV": 2.07, "below_conduction_band_eV": 0.03, "kind": "shallow donor"}]}, "structure": {"cell": {"a": 6.287, "c": 12.131}, "sites": [["Ca", "12k", 0.4099, 0, 0.1228], ["Ga", "2a", 0, 0, 0.25], ["N", "4d", "1/3", "2/3", 0], ["N", "6g", 0.7036, 0, 0.25]], "relaxed_in": "r²SCAN", "starting_structure": "a calculated one from the Materials Project"}, "ground_state": {"method": "r²SCAN", "program": "our DFT code", "energy_above_hull_meV_per_atom": 0, "magnetic_order": "none"}, "notes_on_the_results": {"notes": ["Charges from +3 to +1 were calculated, in a supercell of 72 atoms whose images lie 10.9 Å apart. There, at one mean-value k-point, away from Γ, VASP relaxed six defect structures with PBEsol, and then, with r²SCAN, the best at each charge that the defect held. A relaxation stops, often at its first step in the second functional, once it is predicted to gain under 4 meV more in the first or 8 meV in the second, and that gain is counted. One that runs out of steps may have up to 50 meV left. The size correction (after Kumagai and Oba) uses a static permittivity of 13.4 to 14.7 by axis. Of two sites it is on the one that is lowest at a charge of +3, by 0.81 eV in PBEsol. Its other charges were started only there, and on another site its levels may differ.", "VASP then ran DD-RSH-CAM on three of the defect's structures and on the perfect cell, with the atoms held. Those are the states that were stable in r²SCAN or might become so, and the hybrid hasn't tested any other charge. The valence-band top is the perfect cell's highest level, moved by r²SCAN's step from its k-point to the true top, and the gap of 2.1 eV is DD-RSH-CAM's by our DFT code. DD-RSH-CAM's share of exact exchange falls from 100% at short range to 20% at long range, which is the inverse of the crystal's electronic permittivity, and is half way between at 0.4 Å.", "As the Fermi level rises through the gap, the defect's charge seems to go from +3 to +2, then +1, then 0. (+3/+2) lies 0.42 eV above the valence-band top and 1.68 eV below the conduction-band bottom. (+2/+1) lies 1.47 eV above the valence-band top and 0.63 eV below the conduction-band bottom. (+1/0) is shallow: no supercell had that charge, and a hydrogen-like model with a calculated band mass of 0.39 free-electron masses binds it by roughly 0.026 eV. No negative state was found to be stable in the gap.", "Counting from the valence-band top, the study from r²SCAN's energies, in HSE06's gap of 1.6 eV, has (+3/+2) at 0.18 eV; (+2/+1) at 1.22 eV; (+1/0) shallow, about 0.026 eV from the conduction-band bottom by a hydrogen-like model. That puts (+3/+2) 1.45 eV and (+2/+1) 0.41 eV below HSE06's conduction-band bottom. Not all of that study's levels are settled.", "At a charge of +3, its 6 nearest Ca (at first 2.42 Å away) move about 0.25 Å outwards. At a charge of +2, with one unpaired electron, its 6 nearest Ca (at first 2.42 Å away) move about 0.2 Å outwards. At a charge of +1, its 6 nearest Ca (at first 2.42 Å away) move about 0.15 Å outwards.", "No run was made at a charge of 0, so a deeper state there isn't ruled out. No run was made at a negative charge, since the search stops where PBEsol shows no level of the defect's own for more electrons, so such a state isn't ruled out. No search was made for a distortion that traps its electron on the host's atoms, and one so light is taken to stay free.", "The study in r²SCAN has these doubts, which the hybrid hasn't tested. A separate search, for the crystal's doping limits, found this defect lower, with a formation energy at the valence-band top of −1.24 eV at a charge of +1, though perhaps on another site. So a stable charge or a level may be missing or wrong here.", "A shallow level's depth isn't the hybrid's own, since the model takes its mass and permittivity from the study in r²SCAN. In the study in r²SCAN, the last hole at a charge of +3 is bound hardly more deeply, if at all, than one that traps itself in the perfect crystal, which gains 0.24 eV with its self-interaction avoided. So it may belong or pass to the host, and that charge may not be stable.", "The remaining notes are on the crystal's structure and ground state.", "At its size, the gap in r²SCAN is typically 20 to 40% too narrow, by our tests, and can be under half the real one."]}, "run_times": {"this_property": ["Our DFT code, r²SCAN DFPT permittivity and Born charges with their ground state (24 atoms, 75 k-points, further k-points of its own for the field's response): 40 s on 16 vCPUs (AMD EPYC).", "Our DFT code, RPA@r²SCAN dielectric matrix at one q-point with its ground state (24 atoms, 4 k-points, 1,732 empty bands, 150 eV screening cutoff): 57 s on 16 vCPUs (AMD EPYC).", "Our DFT code, DD-RSH-CAM single point (24 atoms, 75 k-points): 1.9 min on 16 vCPUs (AMD EPYC).", "Our DFT code, DD-RSH-CAM's screened stand-in single point with band energies (24 atoms, 75 k-points, bands at 1 k-point): 2.5 min on 16 vCPUs (AMD EPYC).", "Our DFT code, r²SCAN single point (24 atoms, 32 k-points): 11 s on 4 vCPUs (AMD EPYC).", "Our DFT code, HSE06 single point with band energies (24 atoms, 75 k-points, bands at 1 k-point): 2.5 min on 16 vCPUs (AMD EPYC).", "Our DFT code, r²SCAN single point with band energies (24 atoms, 75 k-points, bands at 4 k-points): 15 s on 4 vCPUs (AMD EPYC).", "Our DFT code, r²SCAN DFPT Γ-point phonons, permittivity and Born charges with their ground state (24 atoms, 75 k-points, further k-points of its own for the field's response): 82 s on 16 vCPUs (AMD EPYC).", "pydefect, finite-size charge corrections, 12 runs: 2 to 3 s each on 4 vCPUs, summing to 28 s.", "Its runs, timed or not, include those on the perfect crystal, and the semilocal search for the defect's structures."]}}